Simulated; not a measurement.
{"formula": "Na2CaNpCl8", "space_group": "P2/m", "property": "magnetic ground state among collinear orders", "method": {"name": "r²SCAN+U (U = 1 eV on Np)", "program": "dft", "known_error": "Our tests don't give its error for the magnetic order of a compound of Np or Pu, and it can choose the wrong order, or give one to a crystal that really has none."}, "notes": ["The moments are spins alone, and a site's is that within a sphere whose radius is about 0.4 of its atom's shortest bond.", "The values with spin–orbit coupling rest on a further run, with no atom moved and the spins started along c. All the others leave it out. A small change in an actinide's spin doesn't show that the coupling matters little.", "The moments on neptunium are the spins alone, without the orbital moment, which opposes the spin and is usually as large or larger. The real moments on neptunium, and their order, may be quite different, or they may vanish."], "caution": "Some of these results are doubtful; see the notes after them.", "values": {"magnetic_order": "ferromagnetic", "kind_of_order_is_decided_in_this_method": false, "net_moment_μB_per_formula_unit": 3.0, "magnetisation_T": 0.1, "site_moments_μB": {"Np": 2.87}, "with_spin_orbit": {"sizes_of_spin_moments_μB": {"Np": 2.73}, "net_spin_moment_μB_per_formula_unit": 2.87}, "without_it_on_the_same_k_points": {"sizes_of_spin_moments_μB": {"Np": 2.87}, "net_spin_moment_μB_per_formula_unit": 3.0}, "list_of_orders": [{"order": "spins opposed in all of the Np–Np pairs at 6.29 Å, none at 6.54 Å and all at 8.32 Å", "energy_meV_per_magnetic_atom": -0.7}, {"order": "spins opposed in all of the Np–Np pairs at 6.29 Å, none at 6.54 Å and none at 8.32 Å", "energy_meV_per_magnetic_atom": -0.7}, {"order": "spins opposed in none of the Np–Np pairs at 6.29 Å, all at 6.54 Å and all at 8.32 Å", "energy_meV_per_magnetic_atom": -0.6}, {"order": "spins opposed in none of the Np–Np pairs at 6.29 Å, all at 6.54 Å and none at 8.32 Å", "energy_meV_per_magnetic_atom": -0.6}, {"order": "parallel spins", "energy_meV_per_magnetic_atom": 0}]}, "structure": {"cell": {"a": 6.288, "b": 8.315, "c": 6.538, "beta": 92.76}, "sites": [["Na", "2i", 0, 0.2358, 0], ["Ca", "1g", 0.5, 0, 0.5], ["Np", "1h", 0.5, 0.5, 0.5], ["Cl", "2m", 0.2294, 0, 0.1823], ["Cl", "2n", 0.2355, 0.5, 0.1812], ["Cl", "4o", 0.2812, 0.2664, 0.6622]], "relaxed_in": "r²SCAN+U (U = 1 eV on Np)", "starting_structure": "a calculated one from the Alexandria database"}, "ground_state": {"method": "r²SCAN+U", "program": "dft", "energy_above_hull_meV_per_atom": 36}, "notes_on_the_results": {"notes": ["By their coarse meshes of k-points, the list's energies can be several meV off.", "The lowest orders that were compared lie within 1 meV per magnetic atom of each other, so in this method the crystal would order only below about 10 K, if at all, unless other pairs of spins couple more strongly.", "The magnetic order is undecided, since the lowest states are too close to rank with confidence. One of them has opposed spins and no net moment, and the values are for another.", "No state is clearly lower than this one, of those found from nine collinear starts. The list's distances and energies, per Np, are from rougher runs with fewer k-points, on the structure relaxed from parallel spins. With the full k-points, and relaxed only where that promised a gain, the best other state lies 0.2 meV per Np lower. That is so slight that parallel spins are shown by convention. The list leaves out further states, from −0.5 up.", "The electrons with a U may settle in several states, and this is the lowest that a search found in this cell."]}}